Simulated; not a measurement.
{"material": "amorphous SiO₂/largely crystalline HfO₂ with an oxide layer of 50% Ba and 50% Nb", "family": "dipole layers between amorphous silica and largely crystalline hafnia", "design": {"dopant": "Ba", "codopant": "Nb", "share": 50}, "added_cations_1e14_per_cm2": {"Ba": 3.63, "Nb": 3.63}, "method": "Learned potentials made this structure. NEP89 quenched the two films, and PET-MAD relaxed them, and then, with every mass set to 25 u, melted the middle of the stack at 5000 K, held it at 3200 K for 4.5 ps, cooled it to 1400 K in 9 ps and then to 100 K, and relaxed it. r²SCAN at 500 eV (PAW, Γ point, dipole correction) then relaxed it for up to 12 steps, towards 0.12 eV/Å. Atoms tagged 0 stayed where the potentials put them, and those tagged 2 moved as one body. The undoped stacks' and crystalline oxides' values were calculated beforehand in the DFT code, with the same PAW files. A threshold shift is the vacuum step of a blank, which is the same stack with a layer of HfO₂, less this stack's.", "check_against_measurements": "This method missed its check: for six elements, differences between mean shifts were 0.32 V off, where 0.25 was allowed and predicting no change gives 0.44. That supports a large change's direction, and not its size. The other quantities are unchecked. No measured shift was compared for Ba. No measured shift was compared for Nb.", "limits": "There is no silicon channel, gate metal or fixed charge, and the layer was put at the interface by hand. The potentials have no explicit long-range electrostatics. PET-MAD's energies favour large dipoles more than r²SCAN's do, so it probably exaggerates differences between layers. The slab's free faces can set its gap. The melt's height is fixed by an assumed volume for each oxide, which the added thickness mostly repeats.", "note": "This is one small glass. Its step scatters from glass to glass by 0.6 to 1.2 V, depending on the layer, so only the mean of many is a prediction. A state's shares are as the DFT code divides it among the atoms, and another division would give other shares.", "zero_of_the_shifts": "The blank only adds HfO₂ to HfO₂, which should shift nothing, yet its vacuum step lies 0.26 ± 0.05 V from that of the stack with no layer, for an unknown cause. So the zero of these shifts is unsure by about that much, and those from the blank were mostly more negative than the measured ones.", "threshold_shift_of_all_cells_V": {"mean": -0.804, "standard_error": 0.074, "cells": 128, "mean_from_the_stack_with_no_layer": -0.539}, "r2SCAN": {"vacuum_step_hafnia_less_silica_eV": 0.2, "slab_gap_eV": 2.665, "highest_filled_state_shares": {"Si": 0.0, "O": 0.95, "Hf": 0.05, "Ba": 0.0, "Nb": 0.0}, "lowest_empty_state_shares": {"Si": 0.0, "O": 0.3, "Hf": 0.02, "Ba": 0.0, "Nb": 0.67}, "threshold_shift_V": -2.041, "largest_force_left_eV_per_angstrom": 0.1, "dopants": {"Ba": {"effective_coordination_number": 4.83, "oxygen_bond_angstrom": 2.67, "share_of_its_oxygens_on_Si": 0.61, "share_of_its_oxygens_on_Hf": 0.44}, "Nb": {"effective_coordination_number": 4.42, "oxygen_bond_angstrom": 1.911, "share_of_its_oxygens_on_Si": 0.22, "share_of_its_oxygens_on_Hf": 0.72}}, "Si_O_Si_bridges": 40, "oxygens_on_one_Si": 16, "O_O_bonds": 0}, "structure_from_the_learned_potentials": {"cell_angstrom": [10.5, 10.5, 30.0], "elements": "Si O O O O Si Si O O O Si O Si O O Si Si O Si Si O O O O O O O Si O O Si O O O O O O O Si O Si Si O O Si O Si O O O O Si O O O O Si O O O Si O O Si O O Si O O Si Si Si O O O O Hf O O Hf Hf O O O O O Hf O O O O O Hf O O O Hf O O O O O O Hf O O Hf Hf Hf O O O O O Hf O O Hf Hf Hf O O Hf O O Hf O O O O Hf Hf O O Hf O Hf O Hf Hf O Hf Hf O Ba Nb O O O Ba O O O O Ba O O O Nb Ba O Nb O O Nb O", "tags": "1111101001001000110101010100110100111100100110101001001000011110010110111121112112111211121211222122111121221212211111122222212121221122221222221111111111111111111111", "positions_angstrom": [[1.417, 1.47, 10.784], [7.518, 9.291, 12.376], [3.62, 0.128, 13.722], [1.411, 1.507, 12.347], [0.449, 4.339, 12.704], [1.683, 9.349, 6.05], [9.184, 6.84, 9.722], [3.358, 4.165, 8.645], [4.925, 0.256, 5.807], [8.425, 8.083, 10.326], [9.61, 0.079, 6.234], [5.833, 0.377, 8.274], [5.144, 3.267, 16.203], [0.012, 7.313, 8.926], [5.95, 8.423, 5.478], [5.747, 9.278, 8.544], [8.693, 1.789, 10.06], [4.018, 5.881, 12.792], [7.364, 8.308, 6.322], [5.544, 9.24, 16.559], [2.105, 6.207, 7.893], [1.478, 6.724, 12.184], [8.967, 1.576, 6.056], [1.379, 0.055, 9.906], [4.511, 8.769, 7.598], [6.021, 9.153, 10.141], [7.072, 8.589, 7.905], [4.584, 9.181, 6.004], [8.279, 0.204, 10.278], [6.992, 9.599, 17.34], [1.116, 0.447, 8.355], [5.746, 7.666, 16.259], [8.209, 4.13, 6.746], [3.106, 8.949, 5.326], [0.895, 6.948, 14.894], [3.455, 8.467, 11.882], [7.907, 2.653, 11.151], [5.865, 1.468, 13.191], [8.014, 2.541, 6.978], [8.266, 6.064, 8.646], [7.547, 9.353, 10.77], [0.682, 6.831, 7.521], [0.907, 7.991, 6.443], [9.63, 7.757, 13.042], [8.12, 8.303, 13.537], [1.533, 2.036, 8.34], [0.667, 7.687, 13.511], [8.243, 2.182, 8.55], [1.496, 4.965, 10.226], [2.145, 10.183, 7.361], [6.48, 2.259, 6.57], [5.005, 0.832, 14.347], [10.131, 0.107, 7.791], [10.202, 5.732, 6.865], [8.51, 2.69, 18.47], [7.892, 6.78, 6.153], [8.597, 5.654, 7.096], [3.987, 2.076, 7.38], [8.492, 9.428, 5.914], [9.652, 5.864, 10.926], [3.264, 6.866, 11.779], [3.542, 6.442, 10.213], [10.317, 2.001, 10.374], [5.31, 1.259, 7.011], [0.48, 10.253, 5.356], [4.351, 1.986, 15.356], [3.064, 2.584, 8.578], [2.99, 2.139, 10.207], [3.926, 8.083, 14.332], [2.675, 5.5, 9.213], [3.182, 9.119, 13.383], [0.559, 5.335, 11.502], [1.964, 7.959, 18.738], [5.291, 5.258, 19.139], [1.972, 9.311, 22.86], [9.081, 0.133, 18.944], [5.282, 6.625, 14.704], [9.266, 0.945, 16.201], [8.971, 9.311, 22.858], [3.822, 9.395, 19.355], [0.245, 9.355, 19.345], [3.722, 8.985, 24.672], [2.145, 2.613, 18.625], [0.232, 5.496, 21.034], [0.214, 0.146, 20.97], [1.968, 1.339, 22.658], [8.921, 9.349, 16.667], [2.486, 5.409, 18.884], [3.693, 5.466, 21.129], [5.471, 4.06, 22.858], [7.229, 5.377, 20.929], [8.972, 4.063, 22.862], [5.372, 6.713, 20.575], [3.605, 7.934, 20.726], [3.721, 1.292, 24.613], [0.22, 6.544, 24.623], [3.723, 10.424, 23.142], [7.098, 2.706, 20.469], [7.222, 6.543, 24.618], [1.972, 4.063, 22.857], [8.509, 9.284, 14.756], [7.305, 0.187, 21.021], [5.507, 8.166, 19.121], [5.449, 1.528, 20.632], [0.224, 3.733, 24.672], [7.302, 7.872, 20.834], [5.471, 7.839, 24.248], [0.22, 10.426, 23.143], [9.054, 6.748, 20.561], [7.22, 3.733, 24.674], [0.539, 5.722, 17.196], [0.22, 8.987, 24.671], [8.969, 1.339, 22.662], [8.756, 7.217, 16.339], [1.992, 6.548, 20.555], [0.442, 9.058, 17.0], [3.11, 6.608, 16.313], [9.01, 1.589, 20.424], [7.204, 9.336, 19.469], [8.971, 7.839, 24.249], [8.972, 6.59, 22.664], [3.723, 6.543, 24.62], [5.471, 2.588, 24.248], [5.469, 1.338, 22.662], [0.221, 1.293, 24.615], [1.897, 1.618, 20.442], [7.22, 8.984, 24.673], [9.567, 3.856, 15.862], [5.469, 6.586, 22.665], [5.489, 0.183, 19.216], [8.971, 2.588, 24.248], [1.97, 7.84, 24.252], [3.895, 2.771, 20.323], [8.975, 8.22, 18.853], [0.222, 5.178, 23.149], [5.472, 9.31, 22.856], [3.722, 5.177, 23.147], [7.222, 1.292, 24.619], [7.043, 4.263, 19.139], [7.222, 5.175, 23.146], [1.97, 6.59, 22.667], [1.972, 2.588, 24.244], [7.223, 10.426, 23.145], [3.721, 3.734, 24.672], [9.564, 2.136, 13.144], [8.383, 2.553, 16.624], [5.235, 4.636, 15.209], [0.167, 2.606, 20.496], [1.976, 0.039, 19.06], [5.43, 3.099, 11.592], [8.812, 5.509, 18.906], [3.687, 0.225, 21.011], [0.28, 7.935, 20.703], [3.499, 3.757, 16.755], [2.211, 4.626, 14.693], [6.721, 2.525, 15.805], [5.462, 3.116, 17.89], [5.701, 10.174, 15.229], [9.07, 5.579, 17.0], [2.158, 0.894, 16.62], [7.014, 7.14, 13.795], [3.552, 3.929, 18.669], [1.528, 9.062, 13.506], [7.45, 4.636, 17.055], [1.596, 7.227, 16.967], [4.09, 9.588, 17.235]]}, "structure_after_r2SCAN": {"cell_angstrom": [10.5, 10.5, 30.0], "elements": "Si O O O O Si Si O O O Si O Si O O Si Si O Si Si O O O O O O O Si O O Si O O O O O O O Si O Si Si O O Si O Si O O O O Si O O O O Si O O O Si O O Si O O Si O O Si Si Si O O O O Hf O O Hf Hf O O O O O Hf O O O O O Hf O O O Hf O O O O O O Hf O O Hf Hf Hf O O O O O Hf O O Hf Hf Hf O O Hf O O Hf O O O O Hf Hf O O Hf O Hf O Hf Hf O Hf Hf O Ba Nb O O O Ba O O O O Ba O O O Nb Ba O Nb O O Nb O", "tags": "1111101001001000110101010100110100111100100110101001001000011110010110111121112112111211121211222122111121221212211111122222212121221122221222221111111111111111111111", "positions_angstrom": [[1.444, 1.469, 10.783], [7.584, 9.266, 12.372], [3.849, 0.133, 13.538], [1.434, 1.502, 12.348], [0.47, 4.361, 12.674], [1.683, 9.349, 6.05], [9.18, 6.861, 9.72], [3.358, 4.165, 8.645], [4.925, 0.256, 5.807], [8.436, 8.131, 10.277], [9.61, 0.079, 6.234], [5.833, 0.377, 8.274], [5.423, 3.211, 16.02], [0.012, 7.313, 8.926], [5.95, 8.423, 5.478], [5.747, 9.278, 8.544], [8.71, 1.833, 10.065], [4.056, 5.855, 12.751], [7.364, 8.308, 6.322], [5.82, 9.208, 16.426], [2.105, 6.207, 7.893], [1.542, 6.742, 12.095], [8.967, 1.576, 6.056], [1.39, 0.051, 9.901], [4.511, 8.769, 7.598], [6.034, 9.16, 10.138], [7.072, 8.589, 7.905], [4.584, 9.181, 6.004], [8.259, 0.264, 10.318], [7.259, 9.55, 17.21], [1.116, 0.447, 8.355], [5.96, 7.625, 16.149], [8.209, 4.13, 6.746], [3.106, 8.949, 5.326], [1.126, 6.974, 14.772], [3.558, 8.443, 11.777], [7.982, 2.777, 11.123], [6.139, 1.404, 13.024], [8.014, 2.541, 6.978], [8.266, 6.064, 8.646], [7.556, 9.384, 10.776], [0.682, 6.831, 7.521], [0.907, 7.991, 6.443], [9.751, 7.759, 12.986], [8.218, 8.26, 13.502], [1.533, 2.036, 8.34], [0.8, 7.729, 13.418], [8.243, 2.182, 8.55], [1.477, 4.976, 10.194], [2.145, 10.183, 7.361], [6.48, 2.259, 6.57], [5.267, 0.768, 14.171], [10.131, 0.107, 7.791], [10.202, 5.732, 6.865], [8.817, 2.629, 18.322], [7.892, 6.78, 6.153], [8.597, 5.654, 7.096], [3.987, 2.076, 7.38], [8.492, 9.428, 5.914], [9.648, 5.891, 10.926], [3.318, 6.851, 11.735], [3.585, 6.414, 10.178], [10.339, 1.992, 10.364], [5.31, 1.259, 7.011], [0.48, 10.253, 5.356], [4.643, 1.919, 15.193], [3.064, 2.584, 8.578], [2.981, 2.142, 10.203], [4.071, 8.126, 14.233], [2.675, 5.5, 9.213], [3.332, 9.138, 13.261], [0.567, 5.363, 11.481], [2.252, 7.857, 18.56], [5.604, 5.169, 18.998], [2.29, 9.238, 22.725], [9.399, 0.064, 18.766], [5.344, 6.593, 14.652], [9.536, 0.918, 16.048], [9.289, 9.238, 22.723], [4.138, 9.332, 19.235], [0.564, 9.284, 19.202], [4.041, 8.912, 24.538], [2.475, 2.516, 18.492], [0.54, 5.422, 20.891], [0.523, 0.067, 20.818], [2.286, 1.266, 22.523], [9.202, 9.314, 16.585], [2.792, 5.295, 18.758], [4.012, 5.394, 20.99], [5.79, 3.987, 22.724], [7.542, 5.304, 20.78], [9.29, 3.99, 22.727], [5.674, 6.627, 20.44], [3.891, 7.856, 20.57], [4.039, 1.219, 24.478], [0.539, 6.472, 24.488], [4.041, 10.351, 23.007], [7.409, 2.633, 20.31], [7.54, 6.47, 24.483], [2.291, 3.99, 22.722], [8.652, 9.233, 14.712], [7.633, 0.118, 20.881], [5.814, 8.086, 19.001], [5.77, 1.454, 20.509], [0.542, 3.66, 24.537], [7.622, 7.803, 20.711], [5.789, 7.766, 24.114], [0.539, 10.353, 23.008], [9.372, 6.681, 20.435], [7.538, 3.66, 24.539], [0.86, 5.691, 17.027], [0.539, 8.914, 24.537], [9.287, 1.266, 22.527], [9.044, 7.163, 16.215], [2.3, 6.449, 20.413], [0.751, 9.015, 16.845], [3.397, 6.508, 16.092], [9.321, 1.505, 20.282], [7.5, 9.252, 19.35], [9.289, 7.766, 24.114], [9.291, 6.518, 22.529], [4.041, 6.47, 24.486], [5.789, 2.515, 24.113], [5.787, 1.265, 22.527], [0.539, 1.22, 24.48], [2.209, 1.532, 20.309], [7.538, 8.912, 24.538], [9.898, 3.805, 15.724], [5.787, 6.513, 22.53], [5.806, 0.104, 19.095], [9.29, 2.515, 24.113], [2.289, 7.767, 24.117], [4.237, 2.701, 20.169], [9.274, 8.158, 18.699], [0.54, 5.105, 23.014], [5.791, 9.237, 22.721], [4.041, 5.104, 23.012], [7.54, 1.219, 24.484], [7.364, 4.199, 19.004], [7.54, 5.102, 23.012], [2.288, 6.518, 22.532], [2.29, 2.515, 24.109], [7.541, 10.353, 23.01], [4.04, 3.661, 24.537], [9.555, 2.095, 13.119], [8.665, 2.525, 16.48], [5.49, 4.562, 14.994], [0.477, 2.516, 20.34], [2.297, -0.049, 18.925], [5.631, 3.385, 11.835], [9.133, 5.444, 18.774], [4.0, 0.158, 20.876], [0.594, 7.861, 20.547], [3.793, 3.684, 16.594], [2.183, 4.498, 14.688], [7.029, 2.516, 15.587], [5.777, 3.051, 17.7], [5.941, 10.107, 15.069], [9.377, 5.538, 16.878], [2.47, 0.85, 16.495], [7.123, 7.078, 13.708], [3.883, 3.841, 18.52], [1.672, 9.1, 13.389], [7.77, 4.573, 16.908], [1.896, 7.208, 16.78], [4.379, 9.558, 17.12]]}, "run_times": ["melt and quench of 2 cells with the learned potential PET-MAD, 64 runs (166 atoms): 2,887 to 5,037 s each on 4 vCPUs (AMD EPYC, Intel Xeon).", "r²SCAN relaxation, 128 runs (166 atoms): 111 to 1,310 s each on 16 vCPUs (AMD EPYC, Intel Xeon).", "HSE06 single point, 4 runs (166 atoms): 377 to 458 s each on 16 vCPUs (AMD EPYC)."]}